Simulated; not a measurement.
{"formula": "Tl2AgF8", "space_group": "C2/m", "property": "effective masses", "method": {"name": "r²SCAN without spin–orbit coupling or phonons, as the bare bands' conductivity masses, averaged over each edge's carriers at 300 K", "program": "The DFT code and BoltzTraP2 26.3.1", "known_error": "We have no test on magnets or on bands as narrow as its holes', whose masses depend strongly on the functional, and whose real carriers often hop as small polarons."}, "notes": ["A carrier's mass is the harmonic mean over directions.", "The distance to the next band is the least at one k-point, among the states within 0.1 eV of the edge.", "The moments are held in their order, which a real crystal may have lost at 300 K. Another order, even of nearly the same energy, can halve or double a heavy mass.", "The remaining notes are on the crystal's structure and ground state.", "r²SCAN can choose the wrong magnetic order, or give one to a crystal that really has none."], "caution": "Some of these results are doubtful; see the notes after them.", "values": {"electron_mass_mₑ": 2.3, "electron_masses_by_direction_mₑ": {"at 8° from the normal to the bc plane": 1.6, "along b": 2.8, "at 8° from c": 3.2}, "electron_density_of_states_mass_mₑ": 2.0, "effective_density_of_conduction_states_at_300_K_per_cm3": 7.1e+19, "distance_to_the_next_conduction_band_of_its_spin_eV": 0.75, "hole_mass_mₑ": 3.4, "hole_masses_by_direction_mₑ": {"at 14° from [101]": 1.6, "along b": 6.4, "at 19° from [10−1]": 9.3}, "hole_density_of_states_mass_mₑ": 7.0, "effective_density_of_valence_states_at_300_K_per_cm3": 4.7e+20, "distance_to_the_next_valence_band_of_its_spin_eV": 0.11}, "structure": {"cell": {"a": 9.355, "b": 6.802, "c": 5.157, "beta": 102.03}, "sites": [["Tl", "4i", 0.3206, 0, 0.5636], ["Ag", "2a", 0, 0, 0], ["F", "4i", 0.124, 0, 0.7217], ["F", "4i", 0.445, 0, 0.2446], ["F", "8j", 0.1681, 0.2002, 0.2685]], "relaxed_in": "r²SCAN", "starting_structure": "a calculated one from the Alexandria database"}, "ground_state": {"method": "r²SCAN", "program": "dft", "energy_above_hull_meV_per_atom": 38, "magnetic_order": "antiferromagnetic"}, "notes_on_the_results": {"notes": ["The gap of these bands, 0.86 eV, is well under HSE06's, 2.56, so their edges may be other states than the real ones, or have other shapes.", "The magnetic cell is twice as large as the crystal's primitive cell. That folds the bands, so the next band can be the same one, brought from another wavevector.", "The remaining notes are on the crystal's structure and ground state.", "Without a U, the gap in r²SCAN of a compound with moments on an open d shell can be several times too narrow."]}, "run_times": {"this_property": ["r²SCAN single point with band energies, 6 runs (22 atoms, 120 k-points, spin-polarised): from 23 s (bands at 1 k-point) to 2.5 min (bands at 320 k-points) on 16 vCPUs (Intel Xeon), summing to 7.7 min.", "BoltzTraP2, band interpolation and Boltzmann transport (22 atoms, 8 bands, 550 irreducible k-points): 8 s on 4 vCPUs (AMD EPYC).", "Together these used 2.1 vCPU-hours."]}}